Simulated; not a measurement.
{"material": "amorphous Si₂₁Te₇₉", "nominal_atomic_percent": {"Si": 21.0, "Te": 79.0}, "how_its_cells_were_made": "A learned potential (a NEP) cooled 6 melts of about 100 atoms (starting temperature 1200 K) at 0.7 K/ps, under 0.3 GPa, and another, PET-MAD, annealed them. VASP, in r²SCAN+rVV10 without spin, then relaxed each glass's atoms and volume at 0 K. The melts were cooled under a load, which was chosen to bring six trial glasses near their measured densities. So fast a quench leaves more disorder than a real glass has, and the composition may really crystallise or unmix.", "cells": 6, "density": {"method": "The volume that VASP's r²SCAN+rVV10 gave after the learned potential's quench.", "known_error": "It was about 4% under the measured density in 32 chalcogenide glasses and films.", "g_per_cm3": 4.9}, "thermal_conductivity": {"method": "Calculated by the harmonic theory of Allen and Feldman, in r²SCAN+rVV10 without spin, by our plane-wave PAW DFT code. That relaxed each cell's atoms again at its volume, to 0.003 eV/Å, and found its force constants by perturbation theory, at 300 eV and Γ. They were interpolated to 4×4×4 wavevectors, with the long-ranged forces of the Born charges. Those forces are left out in cells 2, 3, 5 and 6, and the levels there are smeared by 0.05 eV. A mode's diffusivity sums its couplings to the others by the heat flux, and we gave that sum's delta function a Gaussian's standard deviation of 0.29 to 0.3 meV, which is four spacings of the lower half of the modes. The modes have Bose–Einstein statistics, and the structure is frozen at every temperature. Anharmonicity, the long free paths of sound waves, any electrons' heat and a film's interfaces are left out.", "known_error": "It usually reads low, and it failed its check on changes. For about 35 chalcogenide glasses and films at room temperature, it gave a median of about 0.75 of the measured value, and 0.6 to 1.15 for eight in ten. Most bulk selenides read about 0.7, as did Ge₂Sb₂Te₅, the best-measured film, while one laboratory's films and two Te-rich glasses mostly read high. It followed the changes among bulk Ge–Ga–Se glasses, but among like tellurides it did worse than assuming none. Other temperatures are unchecked, and many such glasses soften or crystallise below 600 K.", "numerical_tests": "In tests on about ten chalcogenide cells, another k-point moved the value at 300 K by up to 4%, and the recommended 500 eV by about 1% at most. Leaving out the Born charges' forces lowered it by 2 to 6%. VASP's force constants, with our own sum, gave 7% more in one cell. Twice the atoms moved GeSe₂'s by −1 ± 3%.", "cautions": ["Some of these results are doubtful; see the notes after them."], "at_300_k_w_per_m_k": 0.115, "its_standard_error_over_the_cells": 0.002, "by_cell_at_300_k_w_per_m_k": {"1": 0.116, "2": 0.113, "3": 0.122, "4": 0.112, "5": 0.109, "6": 0.116}, "thermal_diffusivity_at_300_k_mm2_per_s": 0.106, "by_temperature_w_per_m_k": {"100 K": 0.107, "150 K": 0.111, "200 K": 0.113, "250 K": 0.114, "300 K": 0.115, "400 K": 0.115, "500 K": 0.116, "600 K": 0.116}, "notes_on_the_results": {"cautions": ["In cell 3, some interpolated modes away from Γ are imaginary, and are left out.", "Cell 3: Its response to a field was very uneven, or off by over 10% by the program's estimate, so it was run again without the field."]}}, "minimum_thermal_conductivity": {"method": "Cahill and Pohl's formula, for comparison, with the speeds of sound from Voigt's averages of VASP's r²SCAN+rVV10 elastic constants. For those a learned potential proposed how the ions follow a strain.", "known_error": "It reads high. For about 35 chalcogenides, the value at 300 K was a median 1.3 times the measured one, and 1.1 to 2.1 for eight in ten. Such cells' Young's moduli average about 14% under the measured ones, so the speeds are probably a little low.", "longitudinal_and_transverse_speeds_km_per_s": [2.16, 1.18], "at_300_k_w_per_m_k": 0.23, "at_high_temperature_w_per_m_k": 0.23}, "thermodynamics": {"method": "Our harmonic sums over the same r²SCAN+rVV10 modes of our DFT code, at constant volume.", "known_error": "They weren't checked against measurements. They leave out anharmonicity, expansion, the glass transition and the configurational entropy.", "heat_capacity_j_per_g_k": {"100 K": 0.171, "150 K": 0.195, "200 K": 0.208, "250 K": 0.216, "300 K": 0.221, "400 K": 0.226, "500 K": 0.229, "600 K": 0.23}, "vibrational_entropy_at_300_k_j_per_k_and_mole_of_atoms": 45.3, "zero_point_energy_mev_per_atom": 25.3}, "vibrations": {"method": "Our sums over the same harmonic r²SCAN+rVV10 modes and Allen–Feldman diffusivities of our DFT code, with the cells pooled. A participation ratio is 1 where all atoms share a mode's energy equally.", "known_error": "They weren't checked against measurements. In four cells of various glasses, VASP's wavenumbers agreed within about 5 cm⁻¹ (root mean square). So small a cell describes the lowest band poorly, and overstates a localised mode's participation ratio.", "columns": ["per cent of the modes", "their mean diffusivity in mm²/s", "per cent of the conductivity at 300 K", "their mean participation ratio at Γ", "per cent of the infrared intensity at Γ, by the Born charges of cells 1 and 4"], "by_wavenumber_per_cm": {"0 to 50": [22.9, 0.251, 57.3, 0.4, 5.2], "50 to 100": [33.4, 0.107, 35.4, 0.37, 12.2], "100 to 150": [14.6, 0.025, 3.5, 0.15, 12.0], "150 to 200": [8.1, 0.009, 0.7, 0.06, 3.8], "200 to 250": [0.7, 0.001, 0.0, 0.04, 1.5], "250 to 300": [1.1, 0.003, 0.0, 0.03, 2.4], "300 to 350": [10.1, 0.02, 1.6, 0.07, 41.2], "350 to 400": [8.4, 0.02, 1.3, 0.07, 21.0], "400 to 450": [0.2, 0.0, 0.0, 0.02, 0.7], "450 to 500": [0.5, 0.0, 0.0, 0.02, 0.0]}}, "run_times": ["r²SCAN+rVV10 relaxation, perturbation theory with a field and Allen–Feldman sums in our DFT code, 3 runs (100 atoms): 2,743 to 3,525 s each on 16 vCPUs (AMD EPYC).", "r²SCAN+rVV10 relaxation, perturbation theory and Allen–Feldman sums in our DFT code, 4 runs (100 atoms): 2,576 to 3,150 s each on 16 vCPUs (AMD EPYC)."]}